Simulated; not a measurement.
{"formula": "SrMg2InGa", "space_group": "I4mm", "property": "plasma frequency and Fermi velocity", "method": {"name": "r²SCAN", "program": "The DFT code and BoltzTraP2 26.3.1", "known_error": "In our tests on 28 metals, its plasma frequencies missed the measured ones by 13% in the median and were mostly too high, most of all in the magnets Fe and FeSn, at 1.7 and 2.6 times the measured."}, "notes": ["BoltzTraP2 interpolated the bands from 387 irreducible k-points. The sums over the Fermi surface are at 300 K, without spin–orbit coupling. The plasma frequency is Drude's, unscreened. All electrons are taken to have one mean free path λ, which isn't calculated. Correlations that make electrons heavier are left out."], "structure": {"cell": {"a": 4.629, "c": 12.149}, "sites": [["Sr", "2a", 0, 0, 0], ["Mg", "4b", 0, 0.5, 0.2373], ["In", "2a", 0, 0, 0.389], ["Ga", "2a", 0, 0, 0.6086]], "relaxed_in": "r²SCAN", "starting_structure": "a calculated one from the Open Quantum Materials Database"}, "values": {"plasma_frequency_eV": 4.98, "rms_fermi_velocity_1e5_m_per_s": 7.43, "resistivity_times_mean_free_path_1e-16_ohm_m2": 15.3, "lowest_plasma_frequency_eV": 4.58, "highest_plasma_frequency_eV": 5.7, "resistivity_times_mean_free_path_along_best_axis_1e-16_ohm_m2": 11.9, "resistivity_times_mean_free_path_along_worst_axis_1e-16_ohm_m2": 17.9}, "ground_state": {"method": "r²SCAN", "program": "dft", "energy_above_hull_meV_per_atom": 4, "magnetic_order": "none"}, "notes_on_the_results": {"notes": ["The plasma frequency is 4.58 eV in the ab plane and 5.70 along c, with a root mean square of 4.98. On their own k-mesh, these sums have 0.45 states per eV and atom at the Fermi level.", "The resistivity times λ is 17.9 × 10⁻¹⁶ Ω m² in the ab plane and 11.9 along c, with a harmonic mean of 15.3."]}, "run_times": {"this_property": ["r²SCAN single point with band energies, 4 runs (5 atoms, 400 k-points): from 15 s (bands at 65 k-points) to 35 s (bands at 320 k-points) on 4 vCPUs (AMD EPYC), summing to 1.7 min.", "r²SCAN single point with band energies (5 atoms, 400 k-points, bands at 387 k-points): 12 s on 16 vCPUs (Intel Xeon).", "BoltzTraP2, band interpolation and Boltzmann transport, 3 runs (5 atoms, 4 bands): from 7 s (65 irreducible k-points) to 8 s (387 irreducible k-points) on 4 vCPUs (AMD EPYC), summing to 23 s.", "Together these used 11 vCPU-minutes."]}}